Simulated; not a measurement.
{"material": "amorphous Si₀.₆Ca₀.₄O₁.₆ on GaN", "family": "amorphous insulators on GaN and silicon carbide", "design": {"channel": "GaN", "host": "Si", "guest": "Ca", "share": 0.4, "nitrogen": 0}, "what": "one periodic stack of amorphous Si₀.₆Ca₀.₄O₁.₆ and GaN(0001), with two interfaces", "formula": "Ca18Ga120H18N120O81Si27", "method": "Quenched from the melt with the learned potential PET-MAD, and partly relaxed in r²SCAN with the channel's inner planes held. The barriers use this stack's line-up, HSE06 edges for the channel, and dielectric-dependent PBE0 edges for the vibrating glass. The channel is two mirrored halves, whose backs are capped with hydrogen and face each other across a gap.", "check_against_measurements": {"summary": "Barriers for holes were compared with 18 photoemission values from three groups, mostly of simple oxides on GaN. A change of insulator within one group's values was 0.63 eV off, against 1.03 eV for predicting no change, but among the metal oxides alone it was hardly better than predicting no change. Barriers for electrons failed the same check (1.6 eV off, no better than no change), and oxynitrides, the interface's own dipole and the other properties are unchecked.", "properties": {"barrier for holes": {"bar": "missed, with an error in a change of 0.63 eV, where 0.5 was allowed and predicting no change gives 1.03", "least_change_taken_as_resolved": "0.65 eV"}}, "failed": {"barrier for electrons": "an error in a change of 1.63 eV, against a bar of 0.50 and 1.60 for predicting no change"}}, "known_limit": "Against 12 measured cases on GaN and SiC, ten of this method's conduction edges were within about 0.8 eV, as often high as low. MgO's was about 3 eV too low, and that of an oxide of Al and Ti 1.5 eV too high. So a change in the barrier for electrons between insulators was no better than predicting none.", "caveats": ["By our own rule, a cell is partly crystallised if its cations' strongest Bragg peak is over half a perfect crystal's. Glassy ones have 0.15 to 0.4 of it, and some lie between.", "The hybrid's gaps of these glasses can miss those of real films by about 2 eV either way. Silica's is 9.9 eV against a measured 8.9 (Afanas'ev and Stesmans, 2000), and MgO's barriers on GaN are 2.3 eV for holes and 0.1 for electrons, against a measured 1.2 and 2.8 (Supardan and colleagues, 2019)."], "against_photoemission": "This very pair wasn't compared. In the check's SiO₂ on GaN, the barrier for holes is within 0.1 eV of the median of 2 series of measurements (whose values span 1.2 eV). This design may miss by another amount.", "quench_ps": 13.8, "partly_crystallised": false, "strongest_bragg_peak_of_the_cations": 0.141, "barriers_ev": {"electrons": 3.297, "holes": 1.433}, "r2scan_gap_at_one_k_point_ev": 2.095, "largest_force_left_ev_angstrom": 0.074, "structure_from_learned_potential": {"lattice_angstrom": [[9.567, 5.524, 0.0], [-9.567, 5.524, 0.0], [0.0, 0.0, 48.129]], "sites_fractional": [["Ga", 0.9998, 0.5014, 0.5816], ["Ga", 0.1628, 0.8284, 0.5794], ["Ga", 0.9985, 0.0059, 0.583], ["Ga", 0.1642, 0.3397, 0.5853], ["Ga", 0.3334, 0.6686, 0.5817], ["Ga", 0.3263, 0.1611, 0.5822], ["Ga", 0.4975, 0.498, 0.5822], ["Ga", 0.6645, 0.8295, 0.5838], ["Ga", 0.4969, 0.0004, 0.5799], ["Ga", 0.6665, 0.3308, 0.5866], ["Ga", 0.8287, 0.6666, 0.5816], ["Ga", 0.8331, 0.1704, 0.5853], ["N", 0.1666, 0.6654, 0.5674], ["N", 0.3285, 0.9997, 0.5678], ["N", 0.1673, 0.1739, 0.5703], ["N", 0.332, 0.4997, 0.5696], ["N", 0.5013, 0.8338, 0.5696], ["N", 0.4979, 0.3273, 0.5716], ["N", 0.6636, 0.6659, 0.5683], ["N", 0.8287, 0.0006, 0.5711], ["N", 0.6665, 0.1675, 0.5701], ["N", 0.8298, 0.4985, 0.5704], ["N", 0.9969, 0.8363, 0.5699], ["N", 0.9978, 0.3326, 0.5697], ["Ga", 0.1668, 0.666, 0.5278], ["Ga", 0.3329, 0.0005, 0.5279], ["Ga", 0.1671, 0.1686, 0.5294], ["Ga", 0.3327, 0.4992, 0.5292], ["Ga", 0.5006, 0.8328, 0.5289], ["Ga", 0.5006, 0.3323, 0.5299], ["Ga", 0.6661, 0.6669, 0.5285], ["Ga", 0.8321, 0.0003, 0.5299], ["Ga", 0.668, 0.1681, 0.5295], ["Ga", 0.8324, 0.4991, 0.5295], ["Ga", 0.9991, 0.834, 0.5289], ["Ga", 0.9999, 0.3327, 0.5294], ["N", 0.0, 0.5, 0.5157], ["N", 0.1667, 0.8333, 0.5157], ["N", 0.0, 0.0, 0.5157], ["N", 0.1667, 0.3333, 0.5157], ["N", 0.3333, 0.6667, 0.5157], ["N", 0.3333, 0.1667, 0.5157], ["N", 0.5, 0.5, 0.5157], ["N", 0.6667, 0.8333, 0.5157], ["N", 0.5, 0.0, 0.5157], ["N", 0.6667, 0.3333, 0.5157], ["N", 0.8333, 0.6667, 0.5157], ["N", 0.8333, 0.1667, 0.5157], ["Ga", 0.0, 0.5, 0.475], ["Ga", 0.1667, 0.8333, 0.475], ["Ga", 0.0, 0.0, 0.475], ["Ga", 0.1667, 0.3333, 0.475], ["Ga", 0.3333, 0.6667, 0.475], ["Ga", 0.3333, 0.1667, 0.475], ["Ga", 0.5, 0.5, 0.475], ["Ga", 0.6667, 0.8333, 0.475], ["Ga", 0.5, 0.0, 0.475], ["Ga", 0.6667, 0.3333, 0.475], ["Ga", 0.8333, 0.6667, 0.475], ["Ga", 0.8333, 0.1667, 0.475], ["N", 0.1667, 0.6667, 0.4617], ["N", 0.3333, 1.0, 0.4617], ["N", 0.1667, 0.1667, 0.4617], ["N", 0.3333, 0.5, 0.4617], ["N", 0.5, 0.8333, 0.4617], ["N", 0.5, 0.3333, 0.4617], ["N", 0.6667, 0.6667, 0.4617], ["N", 0.8333, 1.0, 0.4617], ["N", 0.6667, 0.1667, 0.4617], ["N", 0.8333, 0.5, 0.4617], ["N", 0.0, 0.8333, 0.4617], ["N", 1.0, 0.3333, 0.4617], ["Ga", 0.1667, 0.6667, 0.4211], ["Ga", 0.3333, 1.0, 0.4211], ["Ga", 0.1667, 0.1667, 0.4211], ["Ga", 0.3333, 0.5, 0.4211], ["Ga", 0.5, 0.8333, 0.4211], ["Ga", 0.5, 0.3333, 0.4211], ["Ga", 0.6667, 0.6667, 0.4211], ["Ga", 0.8333, 1.0, 0.4211], ["Ga", 0.6667, 0.1667, 0.4211], ["Ga", 0.8333, 0.5, 0.4211], ["Ga", 0.0, 0.8333, 0.4211], ["Ga", 1.0, 0.3333, 0.4211], ["N", 0.0, 0.5, 0.4078], ["N", 0.1667, 0.8333, 0.4078], ["N", 0.0, 0.0, 0.4078], ["N", 0.1667, 0.3333, 0.4078], ["N", 0.3333, 0.6667, 0.4078], ["N", 0.3333, 0.1667, 0.4078], ["N", 0.5, 0.5, 0.4078], ["N", 0.6667, 0.8333, 0.4078], ["N", 0.5, 0.0, 0.4078], ["N", 0.6667, 0.3333, 0.4078], ["N", 0.8333, 0.6667, 0.4078], ["N", 0.8333, 0.1667, 0.4078], ["Ga", 0.0, 0.5, 0.3671], ["Ga", 0.1667, 0.8333, 0.3671], ["Ga", 0.0, 0.0, 0.3671], ["Ga", 0.1667, 0.3333, 0.3671], ["Ga", 0.3333, 0.6667, 0.3671], ["Ga", 0.3333, 0.1667, 0.3671], ["Ga", 0.5, 0.5, 0.3671], ["Ga", 0.6667, 0.8333, 0.3671], ["Ga", 0.5, 0.0, 0.3671], ["Ga", 0.6667, 0.3333, 0.3671], ["Ga", 0.8333, 0.6667, 0.3671], ["Ga", 0.8333, 0.1667, 0.3671], ["N", 0.1667, 0.6667, 0.3538], ["N", 0.3333, 1.0, 0.3538], ["N", 0.1667, 0.1667, 0.3538], ["N", 0.3333, 0.5, 0.3538], ["N", 0.5, 0.8333, 0.3538], ["N", 0.5, 0.3333, 0.3538], ["N", 0.6667, 0.6667, 0.3538], ["N", 0.8333, 1.0, 0.3538], ["N", 0.6667, 0.1667, 0.3538], ["N", 0.8333, 0.5, 0.3538], ["N", 0.0, 0.8333, 0.3538], ["N", 1.0, 0.3333, 0.3538], ["H", 0.3333, 1.0, 0.3326], ["H", 0.1667, 0.1667, 0.3326], ["H", 0.3333, 0.5, 0.3326], ["H", 0.5, 0.8333, 0.3326], ["H", 0.6667, 0.6667, 0.3326], ["H", 0.6667, 0.1667, 0.3326], ["H", 0.8333, 0.5, 0.3326], ["H", 0.0, 0.8333, 0.3326], ["H", 1.0, 0.3333, 0.3326], ["Ga", 0.0012, 0.4931, 0.9996], ["Ga", 0.1681, 0.8312, 0.0005], ["Ga", 0.0079, 0.0019, 0.9988], ["Ga", 0.1686, 0.3336, 0.0003], ["Ga", 0.3381, 0.667, 0.997], ["Ga", 0.3366, 0.1659, 0.0036], ["Ga", 0.5045, 0.5022, 0.0009], ["Ga", 0.6726, 0.8321, 0.0016], ["Ga", 0.5044, 0.9992, 0.0014], ["Ga", 0.6678, 0.3327, 0.0011], ["Ga", 0.8357, 0.667, 0.0001], ["Ga", 0.837, 0.167, 0.0014], ["N", 0.1685, 0.6636, 0.0116], ["N", 0.3355, 0.9963, 0.0144], ["N", 0.1708, 0.1686, 0.0138], ["N", 0.3357, 0.5016, 0.0124], ["N", 0.5035, 0.8319, 0.0128], ["N", 0.5013, 0.3342, 0.0143], ["N", 0.6718, 0.6668, 0.0151], ["N", 0.8404, 0.0008, 0.0129], ["N", 0.6704, 0.1667, 0.0143], ["N", 0.8367, 0.4998, 0.0124], ["N", 0.0017, 0.8327, 0.0133], ["N", 0.0021, 0.3322, 0.0148], ["Ga", 0.1673, 0.666, 0.0531], ["Ga", 0.3334, 0.9989, 0.0546], ["Ga", 0.1665, 0.167, 0.0543], ["Ga", 0.3335, 0.5006, 0.0533], ["Ga", 0.4999, 0.8325, 0.0537], ["Ga", 0.5004, 0.3342, 0.0546], ["Ga", 0.6677, 0.6667, 0.0547], ["Ga", 0.8348, 0.0002, 0.0538], ["Ga", 0.6675, 0.1668, 0.0544], ["Ga", 0.8342, 0.5003, 0.0536], ["Ga", 0.9999, 0.8335, 0.0538], ["Ga", 0.0003, 0.3335, 0.0545], ["N", 0.0, 0.5, 0.0673], ["N", 0.1667, 0.8333, 0.0673], ["N", 0.0, 0.0, 0.0673], ["N", 0.1667, 0.3333, 0.0673], ["N", 0.3333, 0.6667, 0.0673], ["N", 0.3333, 0.1667, 0.0673], ["N", 0.5, 0.5, 0.0673], ["N", 0.6667, 0.8333, 0.0673], ["N", 0.5, 0.0, 0.0673], ["N", 0.6667, 0.3333, 0.0673], ["N", 0.8333, 0.6667, 0.0673], ["N", 0.8333, 0.1667, 0.0673], ["Ga", 0.0, 0.5, 0.1079], ["Ga", 0.1667, 0.8333, 0.1079], ["Ga", 0.0, 0.0, 0.1079], ["Ga", 0.1667, 0.3333, 0.1079], ["Ga", 0.3333, 0.6667, 0.1079], ["Ga", 0.3333, 0.1667, 0.1079], ["Ga", 0.5, 0.5, 0.1079], ["Ga", 0.6667, 0.8333, 0.1079], ["Ga", 0.5, 0.0, 0.1079], ["Ga", 0.6667, 0.3333, 0.1079], ["Ga", 0.8333, 0.6667, 0.1079], ["Ga", 0.8333, 0.1667, 0.1079], ["N", 0.1667, 0.6667, 0.1212], ["N", 0.3333, 1.0, 0.1212], ["N", 0.1667, 0.1667, 0.1212], ["N", 0.3333, 0.5, 0.1212], ["N", 0.5, 0.8333, 0.1212], ["N", 0.5, 0.3333, 0.1212], ["N", 0.6667, 0.6667, 0.1212], ["N", 0.8333, 1.0, 0.1212], ["N", 0.6667, 0.1667, 0.1212], ["N", 0.8333, 0.5, 0.1212], ["N", 0.0, 0.8333, 0.1212], ["N", 1.0, 0.3333, 0.1212], ["Ga", 0.1667, 0.6667, 0.1619], ["Ga", 0.3333, 1.0, 0.1619], ["Ga", 0.1667, 0.1667, 0.1619], ["Ga", 0.3333, 0.5, 0.1619], ["Ga", 0.5, 0.8333, 0.1619], ["Ga", 0.5, 0.3333, 0.1619], ["Ga", 0.6667, 0.6667, 0.1619], ["Ga", 0.8333, 1.0, 0.1619], ["Ga", 0.6667, 0.1667, 0.1619], ["Ga", 0.8333, 0.5, 0.1619], ["Ga", 0.0, 0.8333, 0.1619], ["Ga", 1.0, 0.3333, 0.1619], ["N", 0.0, 0.5, 0.1752], ["N", 0.1667, 0.8333, 0.1752], ["N", 0.0, 0.0, 0.1752], ["N", 0.1667, 0.3333, 0.1752], ["N", 0.3333, 0.6667, 0.1752], ["N", 0.3333, 0.1667, 0.1752], ["N", 0.5, 0.5, 0.1752], ["N", 0.6667, 0.8333, 0.1752], ["N", 0.5, 0.0, 0.1752], ["N", 0.6667, 0.3333, 0.1752], ["N", 0.8333, 0.6667, 0.1752], ["N", 0.8333, 0.1667, 0.1752], ["Ga", 0.0, 0.5, 0.2159], ["Ga", 0.1667, 0.8333, 0.2159], ["Ga", 0.0, 0.0, 0.2159], ["Ga", 0.1667, 0.3333, 0.2159], ["Ga", 0.3333, 0.6667, 0.2159], ["Ga", 0.3333, 0.1667, 0.2159], ["Ga", 0.5, 0.5, 0.2159], ["Ga", 0.6667, 0.8333, 0.2159], ["Ga", 0.5, 0.0, 0.2159], ["Ga", 0.6667, 0.3333, 0.2159], ["Ga", 0.8333, 0.6667, 0.2159], ["Ga", 0.8333, 0.1667, 0.2159], ["N", 0.1667, 0.6667, 0.2292], ["N", 0.3333, 1.0, 0.2292], ["N", 0.1667, 0.1667, 0.2292], ["N", 0.3333, 0.5, 0.2292], ["N", 0.5, 0.8333, 0.2292], ["N", 0.5, 0.3333, 0.2292], ["N", 0.6667, 0.6667, 0.2292], ["N", 0.8333, 1.0, 0.2292], ["N", 0.6667, 0.1667, 0.2292], ["N", 0.8333, 0.5, 0.2292], ["N", 0.0, 0.8333, 0.2292], ["N", 1.0, 0.3333, 0.2292], ["H", 0.3333, 1.0, 0.2503], ["H", 0.1667, 0.1667, 0.2503], ["H", 0.3333, 0.5, 0.2503], ["H", 0.5, 0.8333, 0.2503], ["H", 0.6667, 0.6667, 0.2503], ["H", 0.6667, 0.1667, 0.2503], ["H", 0.8333, 0.5, 0.2503], ["H", 0.0, 0.8333, 0.2503], ["H", 1.0, 0.3333, 0.2503], ["O", 0.3203, 0.6653, 0.6203], ["O", 0.776, 0.9364, 0.7796], ["O", 0.9349, 0.0305, 0.8255], ["O", 0.2197, 0.011, 0.9177], ["O", 0.0638, 0.2159, 0.762], ["Si", 0.9452, 0.4932, 0.8627], ["Si", 0.5219, 0.3862, 0.7998], ["Si", 0.0573, 0.0741, 0.85], ["O", 0.1506, 0.4787, 0.7648], ["O", 0.0494, 0.9137, 0.6583], ["O", 0.9394, 0.3443, 0.8679], ["O", 0.2152, 0.7022, 0.9145], ["Ca", 0.0535, 0.2851, 0.8085], ["Si", 0.6771, 0.6719, 0.9523], ["O", 0.5185, 0.5039, 0.7802], ["O", 0.1387, 0.3298, 0.9631], ["O", 0.5384, 0.1337, 0.7596], ["Ca", 0.0526, 0.2824, 0.6674], ["O", 0.0091, 0.148, 0.875], ["O", 0.1637, 0.548, 0.6655], ["O", 0.682, 0.3183, 0.6246], ["O", 0.6638, 0.9222, 0.8288], ["Si", 0.6564, 0.6481, 0.6319], ["O", 0.5396, 0.6267, 0.8709], ["Si", 0.1485, 0.3558, 0.7441], ["O", 0.8703, 0.0942, 0.6897], ["O", 0.0888, 0.9537, 0.8588], ["O", 0.6582, 0.6772, 0.9189], ["O", 0.3149, 0.4003, 0.7404], ["O", 0.5223, 0.0299, 0.963], ["Si", 0.4577, 0.5353, 0.7512], ["Si", 0.5068, 0.162, 0.9522], ["Ca", 0.3285, 0.4012, 0.8621], ["O", 0.5889, 0.5895, 0.7311], ["Ca", 0.0105, 0.5041, 0.7011], ["O", 0.0362, 0.5373, 0.6189], ["O", 0.9145, 0.6571, 0.747], ["Ca", 0.9885, 0.686, 0.6469], ["Si", 0.3397, 0.6861, 0.9263], ["O", 0.2753, 0.0894, 0.623], ["Si", 0.54, 0.1261, 0.7253], ["O", 0.6784, 0.1143, 0.718], ["Ca", 0.6338, 0.0519, 0.7977], ["O", 0.3449, 0.1297, 0.9639], ["Si", 0.3632, 0.1107, 0.8984], ["O", 0.4187, 0.6549, 0.7609], ["Ca", 0.3696, 0.1424, 0.8394], ["O", 0.328, 0.9412, 0.6628], ["O", 0.3395, 0.7549, 0.8532], ["Si", 0.7382, 0.3283, 0.8194], ["Ca", 0.2842, 0.0741, 0.6907], ["O", 0.9038, 0.6447, 0.6928], ["Si", 0.1237, 0.0604, 0.6419], ["O", 0.6102, 0.1915, 0.8332], ["Si", 0.9973, 0.3155, 0.9504], ["Si", 0.9548, 0.7506, 0.7198], ["O", 0.8081, 0.6706, 0.6198], ["Si", 0.3116, 0.96, 0.6307], ["O", 0.0656, 0.022, 0.9621], ["O", 0.8675, 0.368, 0.6669], ["O", 0.3655, 0.2392, 0.8838], ["O", 0.3989, 0.9716, 0.7189], ["Ca", 0.7607, 0.6985, 0.7686], ["O", 0.7583, 0.0937, 0.8937], ["O", 0.175, 0.8262, 0.6175], ["O", 0.1874, 0.1806, 0.6651], ["Si", 0.1876, 0.998, 0.9504], ["Ca", 0.6839, 0.9935, 0.9355], ["O", 0.659, 0.1172, 0.6622], ["Ca", 0.8225, 0.8678, 0.6768], ["O", 0.6271, 0.3065, 0.9641], ["O", 0.3994, 0.0006, 0.8043], ["O", 0.0178, 0.0635, 0.6195], ["O", 0.0798, 0.5996, 0.8436], ["O", 0.8197, 0.6676, 0.9609], ["Ca", 0.7017, 0.5976, 0.8491], ["O", 0.1621, 0.8479, 0.9619], ["O", 0.3541, 0.6963, 0.9596], ["Si", 0.2697, 0.6409, 0.7699], ["O", 0.164, 0.3886, 0.6227], ["Ca", 0.1708, 0.8041, 0.8735], ["O", 0.6653, 0.6422, 0.665], ["O", 0.9904, 0.2977, 0.9172], ["O", 0.4004, 0.2314, 0.7887], ["O", 0.5243, 0.5103, 0.6195], ["O", 0.9417, 0.5839, 0.8884], ["Si", 0.3955, 0.0875, 0.779], ["Ca", 0.8864, 0.0466, 0.7395], ["Si", 0.2561, 0.8804, 0.7371], ["O", 0.8554, 0.1773, 0.9629], ["O", 0.9891, 0.4564, 0.9609], ["O", 0.2612, 0.6883, 0.8006], ["O", 0.6773, 0.403, 0.7968], ["Ca", 0.5465, 0.9536, 0.8638], ["O", 0.6506, 0.792, 0.6225], ["Ca", 0.0024, 0.6323, 0.9333], ["O", 0.498, 0.4052, 0.8317], ["Si", 0.1731, 0.5361, 0.6324], ["O", 0.3625, 0.5566, 0.9137], ["O", 0.0796, 0.3545, 0.7148], ["Si", 0.2383, 0.6307, 0.8331], ["Si", 0.765, 0.2603, 0.6434], ["O", 0.539, 0.5383, 0.9642], ["O", 0.504, 0.8015, 0.9109], ["O", 0.8451, 0.204, 0.623], ["Si", 0.9174, 0.2132, 0.888], ["O", 0.2275, 0.481, 0.8322], ["O", 0.2411, 0.7375, 0.7481], ["Si", 0.7086, 0.0559, 0.6881], ["O", 0.8953, 0.8588, 0.7208], ["O", 0.4574, 0.9868, 0.6171], ["Ca", 0.6484, 0.4896, 0.6975], ["O", 0.6222, 0.8891, 0.6859], ["Si", 0.5224, 0.6616, 0.9017], ["Ca", 0.4815, 0.8411, 0.6502], ["O", 0.3762, 0.0086, 0.8762], ["O", 0.1307, 0.8487, 0.7157], ["O", 0.8096, 0.4566, 0.8428], ["O", 0.26, 0.9942, 0.759], ["O", 0.7721, 0.753, 0.8151], ["O", 0.4976, 0.1583, 0.9194], ["O", 0.5198, 0.2409, 0.7092], ["Si", 0.7835, 0.9049, 0.8131], ["O", 0.8385, 0.2819, 0.8044], ["O", 0.6935, 0.8216, 0.9635], ["O", 0.1897, 0.2053, 0.8351]]}, "structure_after_r2scan": {"lattice_angstrom": [[9.567, 5.524, 0.0], [-9.567, 5.524, 0.0], [0.0, 0.0, 48.129]], "sites_fractional": [["Ga", 0.9994, 0.5013, 0.5816], ["Ga", 0.1624, 0.8282, 0.5795], ["Ga", 0.9979, 0.0057, 0.5829], ["Ga", 0.1636, 0.3395, 0.5853], ["Ga", 0.3329, 0.6683, 0.5819], ["Ga", 0.3255, 0.1609, 0.5823], ["Ga", 0.4971, 0.4976, 0.5823], ["Ga", 0.6641, 0.8294, 0.5838], ["Ga", 0.4965, 0.0004, 0.5802], ["Ga", 0.6662, 0.3302, 0.5865], ["Ga", 0.8279, 0.6662, 0.5817], ["Ga", 0.8328, 0.1703, 0.5852], ["N", 0.1666, 0.6655, 0.5674], ["N", 0.3281, 0.9996, 0.5678], ["N", 0.167, 0.1739, 0.5702], ["N", 0.3318, 0.4998, 0.5697], ["N", 0.5007, 0.8337, 0.5697], ["N", 0.4975, 0.3271, 0.5716], ["N", 0.663, 0.6657, 0.5683], ["N", 0.8284, 0.0005, 0.571], ["N", 0.6659, 0.167, 0.5701], ["N", 0.8294, 0.4984, 0.5704], ["N", 0.9963, 0.836, 0.5699], ["N", 0.9976, 0.3328, 0.5696], ["Ga", 0.1669, 0.666, 0.5279], ["Ga", 0.3329, 0.0005, 0.528], ["Ga", 0.1672, 0.1688, 0.5294], ["Ga", 0.3326, 0.4993, 0.5294], ["Ga", 0.5004, 0.8328, 0.529], ["Ga", 0.5005, 0.3323, 0.5299], ["Ga", 0.6661, 0.6669, 0.5286], ["Ga", 0.8319, 0.0003, 0.5299], ["Ga", 0.6679, 0.1679, 0.5296], ["Ga", 0.8324, 0.4991, 0.5295], ["Ga", 0.999, 0.834, 0.529], ["Ga", 0.9999, 0.3327, 0.5294], ["N", 0.0, 0.5, 0.5157], ["N", 0.1667, 0.8333, 0.5157], ["N", 0.0, 0.0, 0.5157], ["N", 0.1667, 0.3333, 0.5157], ["N", 0.3333, 0.6667, 0.5157], ["N", 0.3333, 0.1667, 0.5157], ["N", 0.5, 0.5, 0.5157], ["N", 0.6667, 0.8333, 0.5157], ["N", 0.5, 0.0, 0.5157], ["N", 0.6667, 0.3333, 0.5157], ["N", 0.8333, 0.6667, 0.5157], ["N", 0.8333, 0.1667, 0.5157], ["Ga", 0.0, 0.5, 0.475], ["Ga", 0.1667, 0.8333, 0.475], ["Ga", 0.0, 0.0, 0.475], ["Ga", 0.1667, 0.3333, 0.475], ["Ga", 0.3333, 0.6667, 0.475], ["Ga", 0.3333, 0.1667, 0.475], ["Ga", 0.5, 0.5, 0.475], ["Ga", 0.6667, 0.8333, 0.475], ["Ga", 0.5, 0.0, 0.475], ["Ga", 0.6667, 0.3333, 0.475], ["Ga", 0.8333, 0.6667, 0.475], ["Ga", 0.8333, 0.1667, 0.475], ["N", 0.1667, 0.6667, 0.4617], ["N", 0.3333, 1.0, 0.4617], ["N", 0.1667, 0.1667, 0.4617], ["N", 0.3333, 0.5, 0.4617], ["N", 0.5, 0.8333, 0.4617], ["N", 0.5, 0.3333, 0.4617], ["N", 0.6667, 0.6667, 0.4617], ["N", 0.8333, 1.0, 0.4617], ["N", 0.6667, 0.1667, 0.4617], ["N", 0.8333, 0.5, 0.4617], ["N", 0.0, 0.8333, 0.4617], ["N", 1.0, 0.3333, 0.4617], ["Ga", 0.1667, 0.6667, 0.4211], ["Ga", 0.3333, 1.0, 0.4211], ["Ga", 0.1667, 0.1667, 0.4211], ["Ga", 0.3333, 0.5, 0.4211], ["Ga", 0.5, 0.8333, 0.4211], ["Ga", 0.5, 0.3333, 0.4211], ["Ga", 0.6667, 0.6667, 0.4211], ["Ga", 0.8333, 1.0, 0.4211], ["Ga", 0.6667, 0.1667, 0.4211], ["Ga", 0.8333, 0.5, 0.4211], ["Ga", 0.0, 0.8333, 0.4211], ["Ga", 1.0, 0.3333, 0.4211], ["N", 0.0, 0.5, 0.4078], ["N", 0.1667, 0.8333, 0.4078], ["N", 0.0, 0.0, 0.4078], ["N", 0.1667, 0.3333, 0.4078], ["N", 0.3333, 0.6667, 0.4078], ["N", 0.3333, 0.1667, 0.4078], ["N", 0.5, 0.5, 0.4078], ["N", 0.6667, 0.8333, 0.4078], ["N", 0.5, 0.0, 0.4078], ["N", 0.6667, 0.3333, 0.4078], ["N", 0.8333, 0.6667, 0.4078], ["N", 0.8333, 0.1667, 0.4078], ["Ga", 0.0, 0.5, 0.3671], ["Ga", 0.1667, 0.8333, 0.3671], ["Ga", 0.0, 0.0, 0.3671], ["Ga", 0.1667, 0.3333, 0.3671], ["Ga", 0.3333, 0.6667, 0.3671], ["Ga", 0.3333, 0.1667, 0.3671], ["Ga", 0.5, 0.5, 0.3671], ["Ga", 0.6667, 0.8333, 0.3671], ["Ga", 0.5, 0.0, 0.3671], ["Ga", 0.6667, 0.3333, 0.3671], ["Ga", 0.8333, 0.6667, 0.3671], ["Ga", 0.8333, 0.1667, 0.3671], ["N", 0.1667, 0.6667, 0.3538], ["N", 0.3333, 1.0, 0.3538], ["N", 0.1667, 0.1667, 0.3538], ["N", 0.3333, 0.5, 0.3538], ["N", 0.5, 0.8333, 0.3538], ["N", 0.5, 0.3333, 0.3538], ["N", 0.6667, 0.6667, 0.3538], ["N", 0.8333, 1.0, 0.3538], ["N", 0.6667, 0.1667, 0.3538], ["N", 0.8333, 0.5, 0.3538], ["N", 0.0, 0.8333, 0.3538], ["N", 1.0, 0.3333, 0.3538], ["H", 0.3333, 1.0, 0.3326], ["H", 0.1667, 0.1667, 0.3326], ["H", 0.3333, 0.5, 0.3326], ["H", 0.5, 0.8333, 0.3326], ["H", 0.6667, 0.6667, 0.3326], ["H", 0.6667, 0.1667, 0.3326], ["H", 0.8333, 0.5, 0.3326], ["H", 0.0, 0.8333, 0.3326], ["H", 1.0, 0.3333, 0.3326], ["Ga", 0.0004, 0.4933, 0.9993], ["Ga", 0.1675, 0.8316, 0.0002], ["Ga", 0.0071, 0.0019, 0.9987], ["Ga", 0.1678, 0.3339, 1.0], ["Ga", 0.3373, 0.6674, 0.9969], ["Ga", 0.3359, 0.1662, 0.0033], ["Ga", 0.5035, 0.5024, 0.0007], ["Ga", 0.6717, 0.8323, 0.0013], ["Ga", 0.5036, 0.9997, 0.001], ["Ga", 0.6669, 0.3327, 0.0008], ["Ga", 0.8348, 0.6675, 0.9997], ["Ga", 0.8364, 0.1672, 0.0012], ["N", 0.1678, 0.664, 0.0115], ["N", 0.3351, 0.9969, 0.0142], ["N", 0.1703, 0.1687, 0.0137], ["N", 0.335, 0.502, 0.0124], ["N", 0.503, 0.8328, 0.0126], ["N", 0.5006, 0.3345, 0.0142], ["N", 0.6712, 0.6672, 0.0149], ["N", 0.8399, 0.0009, 0.0128], ["N", 0.6698, 0.1669, 0.0142], ["N", 0.8359, 0.5001, 0.0121], ["N", 0.0012, 0.8329, 0.0132], ["N", 0.0014, 0.3326, 0.0147], ["Ga", 0.1671, 0.666, 0.053], ["Ga", 0.3334, 0.9989, 0.0545], ["Ga", 0.1664, 0.1671, 0.0541], ["Ga", 0.3334, 0.5006, 0.0532], ["Ga", 0.4999, 0.8327, 0.0535], ["Ga", 0.5003, 0.3342, 0.0544], ["Ga", 0.6676, 0.6667, 0.0545], ["Ga", 0.8348, 0.0002, 0.0536], ["Ga", 0.6673, 0.1668, 0.0543], ["Ga", 0.8341, 0.5005, 0.0534], ["Ga", 0.9997, 0.8334, 0.0536], ["Ga", 0.0002, 0.3335, 0.0544], ["N", 0.0, 0.5, 0.0673], ["N", 0.1667, 0.8333, 0.0673], ["N", 0.0, 0.0, 0.0673], ["N", 0.1667, 0.3333, 0.0673], ["N", 0.3333, 0.6667, 0.0673], ["N", 0.3333, 0.1667, 0.0673], ["N", 0.5, 0.5, 0.0673], ["N", 0.6667, 0.8333, 0.0673], ["N", 0.5, 0.0, 0.0673], ["N", 0.6667, 0.3333, 0.0673], ["N", 0.8333, 0.6667, 0.0673], ["N", 0.8333, 0.1667, 0.0673], ["Ga", 0.0, 0.5, 0.1079], ["Ga", 0.1667, 0.8333, 0.1079], ["Ga", 0.0, 0.0, 0.1079], ["Ga", 0.1667, 0.3333, 0.1079], ["Ga", 0.3333, 0.6667, 0.1079], ["Ga", 0.3333, 0.1667, 0.1079], ["Ga", 0.5, 0.5, 0.1079], ["Ga", 0.6667, 0.8333, 0.1079], ["Ga", 0.5, 0.0, 0.1079], ["Ga", 0.6667, 0.3333, 0.1079], ["Ga", 0.8333, 0.6667, 0.1079], ["Ga", 0.8333, 0.1667, 0.1079], ["N", 0.1667, 0.6667, 0.1212], ["N", 0.3333, 1.0, 0.1212], ["N", 0.1667, 0.1667, 0.1212], ["N", 0.3333, 0.5, 0.1212], ["N", 0.5, 0.8333, 0.1212], ["N", 0.5, 0.3333, 0.1212], ["N", 0.6667, 0.6667, 0.1212], ["N", 0.8333, 1.0, 0.1212], ["N", 0.6667, 0.1667, 0.1212], ["N", 0.8333, 0.5, 0.1212], ["N", 0.0, 0.8333, 0.1212], ["N", 1.0, 0.3333, 0.1212], ["Ga", 0.1667, 0.6667, 0.1619], ["Ga", 0.3333, 1.0, 0.1619], ["Ga", 0.1667, 0.1667, 0.1619], ["Ga", 0.3333, 0.5, 0.1619], ["Ga", 0.5, 0.8333, 0.1619], ["Ga", 0.5, 0.3333, 0.1619], ["Ga", 0.6667, 0.6667, 0.1619], ["Ga", 0.8333, 1.0, 0.1619], ["Ga", 0.6667, 0.1667, 0.1619], ["Ga", 0.8333, 0.5, 0.1619], ["Ga", 0.0, 0.8333, 0.1619], ["Ga", 1.0, 0.3333, 0.1619], ["N", 0.0, 0.5, 0.1752], ["N", 0.1667, 0.8333, 0.1752], ["N", 0.0, 0.0, 0.1752], ["N", 0.1667, 0.3333, 0.1752], ["N", 0.3333, 0.6667, 0.1752], ["N", 0.3333, 0.1667, 0.1752], ["N", 0.5, 0.5, 0.1752], ["N", 0.6667, 0.8333, 0.1752], ["N", 0.5, 0.0, 0.1752], ["N", 0.6667, 0.3333, 0.1752], ["N", 0.8333, 0.6667, 0.1752], ["N", 0.8333, 0.1667, 0.1752], ["Ga", 0.0, 0.5, 0.2159], ["Ga", 0.1667, 0.8333, 0.2159], ["Ga", 0.0, 0.0, 0.2159], ["Ga", 0.1667, 0.3333, 0.2159], ["Ga", 0.3333, 0.6667, 0.2159], ["Ga", 0.3333, 0.1667, 0.2159], ["Ga", 0.5, 0.5, 0.2159], ["Ga", 0.6667, 0.8333, 0.2159], ["Ga", 0.5, 0.0, 0.2159], ["Ga", 0.6667, 0.3333, 0.2159], ["Ga", 0.8333, 0.6667, 0.2159], ["Ga", 0.8333, 0.1667, 0.2159], ["N", 0.1667, 0.6667, 0.2292], ["N", 0.3333, 1.0, 0.2292], ["N", 0.1667, 0.1667, 0.2292], ["N", 0.3333, 0.5, 0.2292], ["N", 0.5, 0.8333, 0.2292], ["N", 0.5, 0.3333, 0.2292], ["N", 0.6667, 0.6667, 0.2292], ["N", 0.8333, 1.0, 0.2292], ["N", 0.6667, 0.1667, 0.2292], ["N", 0.8333, 0.5, 0.2292], ["N", 0.0, 0.8333, 0.2292], ["N", 1.0, 0.3333, 0.2292], ["H", 0.3333, 1.0, 0.2503], ["H", 0.1667, 0.1667, 0.2503], ["H", 0.3333, 0.5, 0.2503], ["H", 0.5, 0.8333, 0.2503], ["H", 0.6667, 0.6667, 0.2503], ["H", 0.6667, 0.1667, 0.2503], ["H", 0.8333, 0.5, 0.2503], ["H", 0.0, 0.8333, 0.2503], ["H", 1.0, 0.3333, 0.2503], ["O", 0.3182, 0.6649, 0.6204], ["O", 0.7785, 0.9346, 0.7796], ["O", 0.9325, 0.0285, 0.826], ["O", 0.2172, 0.0114, 0.9175], ["O", 0.0653, 0.217, 0.7617], ["Si", 0.9446, 0.4929, 0.862], ["Si", 0.5199, 0.3822, 0.7996], ["Si", 0.0568, 0.075, 0.8499], ["O", 0.1515, 0.4805, 0.764], ["O", 0.0456, 0.9118, 0.6579], ["O", 0.9414, 0.3456, 0.8676], ["O", 0.2139, 0.7016, 0.9143], ["Ca", 0.0522, 0.2836, 0.8082], ["Si", 0.6749, 0.6717, 0.9519], ["O", 0.5204, 0.5017, 0.7799], ["O", 0.136, 0.3291, 0.963], ["O", 0.5362, 0.1347, 0.759], ["Ca", 0.0529, 0.2836, 0.6679], ["O", 0.0086, 0.1478, 0.8753], ["O", 0.1608, 0.5475, 0.6654], ["O", 0.68, 0.316, 0.6244], ["O", 0.6616, 0.9214, 0.8281], ["Si", 0.6545, 0.6474, 0.6321], ["O", 0.5348, 0.6227, 0.8708], ["Si", 0.1506, 0.3573, 0.7439], ["O", 0.8701, 0.0941, 0.6896], ["O", 0.0935, 0.9577, 0.8585], ["O", 0.6553, 0.6753, 0.9185], ["O", 0.3169, 0.4019, 0.7402], ["O", 0.52, 0.0296, 0.9625], ["Si", 0.4598, 0.5359, 0.7514], ["Si", 0.5039, 0.1617, 0.9519], ["Ca", 0.3261, 0.4014, 0.8615], ["O", 0.5913, 0.5915, 0.7313], ["Ca", 0.0073, 0.5016, 0.7014], ["O", 0.0341, 0.537, 0.6188], ["O", 0.9181, 0.6578, 0.7471], ["Ca", 0.9864, 0.6846, 0.6472], ["Si", 0.3382, 0.6853, 0.9263], ["O", 0.2721, 0.0878, 0.6229], ["Si", 0.5396, 0.1272, 0.7249], ["O", 0.6779, 0.1156, 0.7177], ["Ca", 0.6318, 0.0491, 0.7967], ["O", 0.3425, 0.1291, 0.9637], ["Si", 0.3598, 0.1109, 0.8979], ["O", 0.4208, 0.6549, 0.7612], ["Ca", 0.3625, 0.1388, 0.8389], ["O", 0.3253, 0.9414, 0.6629], ["O", 0.3381, 0.7557, 0.8525], ["Si", 0.7346, 0.3218, 0.8197], ["Ca", 0.2853, 0.0773, 0.6909], ["O", 0.9024, 0.6444, 0.6929], ["Si", 0.1208, 0.0591, 0.6419], ["O", 0.6079, 0.1848, 0.8337], ["Si", 0.9949, 0.315, 0.9503], ["Si", 0.9563, 0.7504, 0.7198], ["O", 0.8058, 0.6687, 0.6198], ["Si", 0.3093, 0.9593, 0.6309], ["O", 0.0628, 0.021, 0.9618], ["O", 0.866, 0.3663, 0.6668], ["O", 0.361, 0.2382, 0.8831], ["O", 0.3995, 0.9726, 0.7182], ["Ca", 0.7653, 0.7011, 0.7689], ["O", 0.7574, 0.0955, 0.8932], ["O", 0.1733, 0.8254, 0.6176], ["O", 0.1851, 0.1791, 0.6651], ["Si", 0.1852, 0.9977, 0.9502], ["Ca", 0.6823, 0.9945, 0.9346], ["O", 0.658, 0.1153, 0.6619], ["Ca", 0.8212, 0.8668, 0.6774], ["O", 0.6246, 0.3057, 0.9639], ["O", 0.3979, 0.9993, 0.8035], ["O", 0.0164, 0.0636, 0.6193], ["O", 0.0779, 0.599, 0.8427], ["O", 0.8178, 0.6681, 0.9606], ["Ca", 0.6969, 0.5931, 0.8489], ["O", 0.1602, 0.8477, 0.9617], ["O", 0.3521, 0.6953, 0.9596], ["Si", 0.2715, 0.6418, 0.7695], ["O", 0.1619, 0.3885, 0.6226], ["Ca", 0.1709, 0.8031, 0.8728], ["O", 0.6642, 0.6427, 0.6651], ["O", 0.9885, 0.298, 0.9171], ["O", 0.396, 0.2289, 0.7883], ["O", 0.5223, 0.5097, 0.6196], ["O", 0.9421, 0.5852, 0.8875], ["Si", 0.3931, 0.0866, 0.7784], ["Ca", 0.887, 0.0462, 0.7399], ["Si", 0.2569, 0.8801, 0.7364], ["O", 0.8529, 0.177, 0.9627], ["O", 0.9871, 0.4563, 0.9606], ["O", 0.2601, 0.6891, 0.8], ["O", 0.6725, 0.3934, 0.7968], ["Ca", 0.547, 0.9604, 0.8624], ["O", 0.6485, 0.7908, 0.6224], ["Ca", 0.0, 0.6315, 0.9324], ["O", 0.4954, 0.4015, 0.8315], ["Si", 0.1706, 0.5356, 0.6325], ["O", 0.3594, 0.5548, 0.9138], ["O", 0.0814, 0.3551, 0.7145], ["Si", 0.2373, 0.631, 0.8324], ["Si", 0.7637, 0.2588, 0.6433], ["O", 0.5374, 0.5379, 0.964], ["O", 0.5016, 0.7998, 0.9109], ["O", 0.8434, 0.2025, 0.6228], ["Si", 0.9171, 0.2141, 0.8877], ["O", 0.2261, 0.4812, 0.8315], ["O", 0.2459, 0.7394, 0.7475], ["Si", 0.7085, 0.0559, 0.6881], ["O", 0.8971, 0.8588, 0.721], ["O", 0.4551, 0.9857, 0.6173], ["Ca", 0.648, 0.4902, 0.6978], ["O", 0.6215, 0.8889, 0.686], ["Si", 0.5187, 0.6593, 0.9016], ["Ca", 0.4776, 0.8396, 0.6511], ["O", 0.3739, 0.0088, 0.876], ["O", 0.1313, 0.8469, 0.7149], ["O", 0.8068, 0.4524, 0.8426], ["O", 0.2587, 0.994, 0.7581], ["O", 0.7707, 0.7513, 0.8155], ["O", 0.4944, 0.1606, 0.9191], ["O", 0.5194, 0.2418, 0.7086], ["Si", 0.7825, 0.9034, 0.8133], ["O", 0.8357, 0.2768, 0.8045], ["O", 0.6905, 0.8213, 0.9631], ["O", 0.1865, 0.2065, 0.8346]]}, "definitions": "The barrier for holes is the channel's valence edge less the insulator's, and that for electrons is the insulator's conduction edge less the channel's. By our own rule, the glass's valence edge passes over one filled level for every 20 anions, which in oxides usually puts it 0.2 to 0.7 eV under the highest, and with nitrogen can put it further. Its conduction edge passes over up to as many empty levels that are spread over fewer than ten atoms.", "run_times": ["r²SCAN and HSE06 on the channel's crystal (4 atoms): 11 s on 16 vCPUs (Intel Xeon).", "melt, quench and vibrations of the glass with PET-MAD, 6 runs (117 atoms): 1,856 to 2,880 s each on 4 vCPUs (AMD EPYC).", "r²SCAN relaxation of the glass in the DFT code, 6 runs (117 atoms): 149 to 402 s each on 16 vCPUs (AMD EPYC).", "levels of the glass in the DFT code, once with HSE06 and twice with dielectric-dependent PBE0, 6 runs (117 atoms): 276 to 575 s each on 16 vCPUs (AMD EPYC).", "melt and quench of the insulator on the channel with PET-MAD, 10 runs (294 atoms): 819 to 5,974 s each on 16 vCPUs (AMD EPYC, Intel Xeon).", "r²SCAN relaxation of the stack in the DFT code, 10 runs (384 atoms): 336 to 819 s each on 16 vCPUs (AMD EPYC, Intel Xeon)."]}